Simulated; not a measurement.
{"formula": "La2Ni6ZnGe", "space_group": "C2/m", "property": "relaxed structure and formation energy", "method": {"name": "r²SCAN", "program": "dft", "known_error": "On alloys and other crystals with few anions or none in our tests, it missed measured formation enthalpies by 0.05 eV per atom and volumes by 1.5% on average. Its competing phases and elements may have used any of our builds. Put on one zero, their energies agreed within 0.13 meV per atom in nine of ten, but about one magnetic run in fifty ended in another state."}, "notes": ["A learned potential took the relaxation's first steps, and DFT finished it. No distortion of lower symmetry was looked for, except any that an order of spins or orbitals brings, so the crystal may be unstable against one.", "The hull is built from a list of measured and predicted phases of these elements, in the same method. Most of those were relaxed by a learned potential and then loosely by DFT, which in a few left the potential's cell as it was.", "In our tests the cohesive energies of 22 transition metals missed by 0.4 eV per atom on average, and a compound carries its elements' errors in proportion.", "The states at the Fermi level are averaged over about 0.1 eV.", "A label such as Ni1 counts that element's sites, in the structure's order.", "Our list of phases has no other structure of this formula, so none was compared."], "structure": {"cell": {"a": 11.525, "b": 4.948, "c": 8.064, "beta": 133.44}, "sites": [["La", "4i", 0.2545, 0, 0.8036], ["Ni", "4i", 0.2482, 0, 0.4139], ["Ni", "8j", 0.0216, 0.2447, 0.2786], ["Zn", "2a", 0, 0, 0], ["Ge", "2d", 0, 0.5, 0.5]], "relaxed_in": "r²SCAN", "before_relaxation": {"source": "a calculated one from the Alexandria database", "space_group": "C2/m", "cell": {"a": 11.575, "b": 4.997, "c": 8.153, "beta": 133.56}, "sites": [["La", "4i", 0.2537, 0, 0.7998], ["Ni", "4i", 0.2486, 0, 0.4155], ["Ni", "8j", 0.0174, 0.2452, 0.2745], ["Zn", "2a", 0, 0, 0], ["Ge", "2d", 0, 0.5, 0.5]]}}, "values": {"formation_energy_eV_per_atom": -0.345, "energy_above_hull_meV_per_atom": 74, "cohesive_energy_eV_per_atom": 4.46, "band_gap_eV": 0.0, "states_at_fermi_level_per_eV_per_atom": 0.62, "unenhanced_sommerfeld_coefficient_mJ_per_K2_per_mol_of_atoms": 1.45, "density_g_per_cm3": 7.64, "volume_Å3_per_atom": 16.69, "magnetic_order": "none", "dimensions_of_bonding": 3, "is_polar": false, "nearest_neighbours_Å": {"Ni–Ge": 2.34, "Ni–Ni": 2.36, "Ni–Zn": 2.41, "La–Ni": 3.02}, "neighbours": {"La": "11 Ni at 3.02 to 3.32 Å, 2 Zn at 3.24 Å and 2 Ge at 3.29 Å", "Ni1": "6 Ni (2 at 2.36, 2 at 2.39 and 2 at 2.82 Å), 1 Ge at 2.48 Å, 1 Zn at 2.49 Å and 3 La (2 at 3.02 and 1 at 3.09 Å)", "Ni2": "1 Ge at 2.34 Å, 4 Ni at 2.36 to 2.53 Å, 1 Zn at 2.41 Å and 4 La at 3.02 to 3.32 Å", "Zn": "6 Ni (4 at 2.41 and 2 at 2.49 Å) and 4 La at 3.24 Å", "Ge": "6 Ni (4 at 2.34 and 2 at 2.48 Å) and 4 La at 3.29 Å"}, "lowest_mixture_of_other_formulas": [{"formula": "LaNi4Zn", "space_group": "Cmmm", "share_of_atoms": 0.6, "formation_energy_eV_per_atom": -0.304, "structure_is_by_analogy": true}, {"formula": "La2Ni9Ge", "space_group": "Cmmm", "share_of_atoms": 0.15, "formation_energy_eV_per_atom": -0.328, "structure_is_by_analogy": true}, {"formula": "La3Ni4Ge4", "space_group": "Immm", "share_of_atoms": 0.138, "formation_energy_eV_per_atom": -0.739, "structure_is_by_analogy": true}, {"formula": "LaNiGe", "space_group": "I4_1md", "share_of_atoms": 0.113, "formation_energy_eV_per_atom": -0.765, "structure_is_by_analogy": true}], "energy_above_that_mixture_meV_per_atom": 74}, "notes_on_the_results": {"notes": ["The formation energy is relative to double hcp La, ferromagnetic fcc Ni, hcp Zn and diamond Ge.", "No lower state came from starting with parallel or opposed spins."]}, "run_times": {"relaxation_and_ground_state": ["The learned potential PET-OMat, first guess at the structure, which DFT may not use (10 atoms): 21 s on 4 vCPUs (AMD EPYC).", "r²SCAN single point, 3 runs (10 atoms): from 18 s (180 k-points, light settings) to 27 s (60 k-points, spin-polarised) on 4 vCPUs (Intel Xeon), summing to 63 s.", "r²SCAN single point, 10 runs: from 6 s to 28 s (both of those: 10 atoms, 180 k-points, spin-polarised, light settings) on 16 vCPUs, summing to 2.5 min.", "r²SCAN relaxation (10 atoms, 256 k-points, 5 steps): 22 s on 16 vCPUs (Intel Xeon).", "r²SCAN single point with band energies (10 atoms, 288 k-points, bands at 368 k-points): 40 s on 16 vCPUs (Intel Xeon).", "Together these used 62 vCPU-minutes."]}}